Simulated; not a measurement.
{"formula": "InGa2As3", "space_group": "Cc", "property": "point defect", "of": {"defect": "O on As's site", "site": ["As", "4a", 0.364, 0.4071, 0.1102]}, "method": {"name": "HSE06 supercell at one k-point, with the atoms held where r²SCAN+rVV10 left them after a search in PBEsol, and corrected for its size", "program": "VASP 6.6.1, with our DFT code for the band gap and the permittivities, and pydefect 0.10.1 for the correction", "known_error": "Twenty donors' levels were 0.13 eV from measured ones on average, but the eight deeper than 0.1 eV were 0.3 off and the worst 1.2."}, "notes": ["Charges from +1 to −3 were calculated, in a supercell of 48 atoms whose images lie 10.8 Å apart. There, at one mean-value k-point, away from Γ, VASP relaxed 21 defect structures with PBEsol, and then, with r²SCAN+rVV10, the best at each charge that the defect held. A relaxation stops, often at its first step in the second functional, once it is predicted to gain under 4 meV more in the first or 8 meV in the second, and that gain is counted. One that runs out of steps may have up to 50 meV left. The size correction (after Kumagai and Oba) uses a static permittivity of 14.3 to 14.4 by axis. Of three sites it is on the one that is lowest at a charge of +1, by 0.35 and 0.40 eV in PBEsol. Its other charges were started only there, and on another site its levels may differ.", "Only the nearest neighbours are listed, so longer bonds may be left out."], "caution": "The crystal's structure or ground state is in some doubt; see the notes after the results.", "values": {"host_band_gap_eV": 1.01, "stable_charges": [1, -1], "transition_levels": [{"charges": "+1/-1", "above_valence_band_eV": 0.77, "below_conduction_band_eV": 0.24}]}, "structure": {"cell": {"a": 7.085, "b": 12.295, "c": 7.073, "beta": 109.27}, "sites": [["In", "4a", 0, 0.086, 0], ["Ga", "4a", 0.0003, 0.417, -0.0001], ["Ga", "4a", 0.4992, 0.246, -0.0006], ["As", "4a", 0.364, 0.4071, 0.1102], ["As", "4a", 0.3675, 0.2399, 0.6302], ["As", "4a", 0.3918, 0.0817, 0.1321]], "relaxed_in": "r²SCAN+rVV10", "starting_structure": "a calculated one from the Alexandria database"}, "ground_state": {"method": "r²SCAN+rVV10", "program": "our DFT code", "energy_above_hull_meV_per_atom": 11, "magnetic_order": "none"}, "notes_on_the_results": {"notes": ["VASP then ran HSE06 on three of the defect's structures and on the perfect cell, with the atoms held. Those are the states that were stable in r²SCAN or might become so, and the hybrid hasn't tested any other charge. The valence-band top is the perfect cell's highest level, moved by r²SCAN's step from its k-point to the true top, and the gap of 1.0 eV is HSE06's by our DFT code.", "As the Fermi level rises through the gap, the defect's charge goes from +1 to −1. (+1/−1) lies 0.77 eV above the valence-band top and 0.24 eV below the conduction-band bottom. It takes more than one electron at once (negative U), and there the charge 0 lies 0.13 eV higher.", "Counting from the valence-band top, the study from r²SCAN+rVV10's energies, in the same gap, has (+1/−1) at 0.66 eV.", "At a charge of +1, it has 2 Ga at 2.09 Å and 2 In at 2.37 to 2.40 Å, where As had 2 Ga at 2.44 Å and 2 In at 2.61 Å. At a charge of −1, it has 2 Ga at 1.91 Å and 1 In at 2.37 Å, where As had 2 Ga at 2.44 Å and 2 In at 2.61 Å (of which 1 In is now 3.03 Å away), and lies 0.8 Å off the site, and one In atom has moved 0.7 Å towards the defect's site.", "The remaining notes are on the crystal's structure and ground state.", "At its size, the gap in r²SCAN+rVV10 is typically 20 to 40% too narrow, by our tests, and can be under half the real one."]}, "run_times": {"this_property": ["Our DFT code, r²SCAN single point, 2 runs (12 atoms): 11 s (36 k-points) and 29 s (135 k-points) on 4 vCPUs (AMD EPYC).", "Our DFT code, r²SCAN single point with band energies (12 atoms, 100 k-points, bands at 150 k-points): 32 s on 16 vCPUs (AMD EPYC).", "Our DFT code, r²SCAN single point with band energies, 2 runs (12 atoms): 19 s (4×4×4 k-mesh, bands at 4 k-points) and 25 s (100 k-points, bands at 5 k-points) on 4 vCPUs (AMD EPYC).", "Our DFT code, HSE06 single point with band energies (12 atoms, 4×4×4 k-mesh, bands at 2 k-points): 3.1 min on 16 vCPUs (AMD EPYC).", "Our DFT code, r²SCAN DFPT Γ-point phonons, permittivity and Born charges with their ground state (12 atoms, 135 k-points, further k-points of its own for the field's response): 3.8 min on 16 vCPUs (AMD EPYC).", "pydefect, finite-size charge corrections, 24 runs: 1 to 3 s each on 4 vCPUs (AMD EPYC), summing to 57 s.", "Its runs, timed or not, include those on the perfect crystal, and the semilocal search for the defect's structures."]}}